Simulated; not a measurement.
{"formula": "GaN", "space_group": "F-43m", "property": "band gap's change with temperature", "method": {"name": "the non-adiabatic theory of Allen, Heine and Cardona, with r²SCAN's electrons and harmonic phonons from displaced atoms in a supercell, and a learned potential's thermal expansion", "program": "VASP 6.6.1, with our DFT code for the Born charges, the electronic permittivity and the expansion's effect on the gap; UPET 0.3.1 for the learned potentials; phonopy 4.13.0 to test the phonons; and our own scripts for the force constants, the longest polar waves, Fröhlich's estimate and the expansion", "known_error": "In our tests on tetrahedral group IV, III–V and II–VI semiconductors, 12 slopes near 300 K were typically 12% off measurement, mostly too gentle, and 15 zero-point shifts 40% off (most against the values in Miglio et al., arXiv:2011.12765), mostly too large in size, but other crystals may err far more: in LiH the method missed nearly all of the gap's measured fall from 0 to 300 K."}, "notes": ["Each shift, and each change of the cell, is from the static crystal, whose atoms are at rest. A band edge's shift is positive upward in energy. The edges' wave vectors are the ground state's, and a real or warm crystal may order its valleys otherwise. Excitons, spin–orbit coupling and the phonons' anharmonicity are left out.", "The thermal expansion is by the quasi-harmonic approximation to first order, in the learned potential PET-OMAD, on a structure that the potential relaxed and DFT didn't. Its strains are put on the cell that is given, and DFT gives their effect on the gap.", "Such potentials' expansions are typically 10 to 20% off measurement, and sometimes far more.", "The phonons were calculated in one supercell, of 54 atoms and with one wave vector for its electrons, and interpolated to a mesh of 36×36×36, with a correction for longer polar waves.", "The interpolation has the atoms' dipoles but not their quadrupoles, which overstates the piezoelectric coupling to sound, and can steepen the gap's fall by a few hundredths of a meV/K.", "Fröhlich's binding, αħω, is what the field of the polar phonons alone would give a carrier at its band edge, and is only for comparison. Its mass is the square of the mean of √m over directions and over the edge's bands, a polar phonon's energy from the edge.", "The gap at 300 K is the ground state's gap plus the shift, so it has that gap's error.", "The remaining notes are on the crystal's structure and ground state.", "The gap in r²SCAN is typically 20 to 30% too narrow, by our tests."], "values": {"slope_at_300_K_meV_per_K": -0.4, "zero_point_shift_meV": -232, "shift_at_300_K_meV": -296, "change_from_0_to_300_K_meV": -64, "band_gap_at_300_K_in_r²SCAN_eV": 1.87, "by_vibrations_at_a_fixed_lattice": {"slope_at_300_K_meV_per_K": -0.31, "zero_point_shift_meV": -182, "shift_at_300_K_meV": -235}, "by_thermal_expansion": {"slope_at_300_K_meV_per_K": -0.09, "zero_point_shift_meV": -50, "shift_at_300_K_meV": -62}, "valence_edge_at_a_fixed_lattice": {"at": "Γ", "slope_at_300_K_meV_per_K": 0.16, "zero_point_shift_meV": 103, "shift_at_300_K_meV": 131}, "conduction_edge_at_a_fixed_lattice": {"at": "Γ", "slope_at_300_K_meV_per_K": -0.15, "zero_point_shift_meV": -79, "shift_at_300_K_meV": -104}, "frohlich_coupling": {"hole": 0.95, "electron": 0.42}, "frohlich_binding_meV": {"hole": 87, "electron": 38}, "frohlich_mass_m_e": {"hole": 0.92, "electron": 0.18}, "mean_electronic_permittivity": 5.5, "mean_static_permittivity": 10.0, "mean_polar_phonon_meV": 91, "mean_phonon_meV": 52, "rms_displacement_along_one_axis_pm": {"N": {"0 K": 4.8, "300 K": 6.4}, "Ga": {"0 K": 3.5, "300 K": 6.0}}, "volume_change_in_a_learned_potential_percent": {"0 K": 0.75, "300 K": 0.92}}, "measured": ["Measured: band gap 3.23 eV (cubic, 300 K).", "Measured: band gap 3.3 eV (zincblende, 0 K, direct).", "Measured: electronic permittivity 5.35 (zinc blende, single crystal, 300 K).", "Measured: static permittivity 9.3 (zincblende).", "Measured: static permittivity 9.4 (zincblende, 300 K)."], "structure": {"cell": {"a": 4.498}, "sites": [["Ga", "4a", 0, 0, 0], ["N", "4c", 0.25, 0.25, 0.25]], "relaxed_in": "r²SCAN", "starting_structure": "a calculated one from the Open Quantum Materials Database"}, "ground_state": {"method": "r²SCAN", "program": "our DFT code", "energy_above_hull_meV_per_atom": 7, "band_gap_eV": 2.17, "magnetic_order": "none"}, "notes_on_the_results": {"notes": ["A second learned potential, PET-MAD, gives its own expansion, likewise of a structure that it relaxed, which moves the gap by −48 meV at 0 K and −59 meV at 300 K, with a slope of −0.081 meV/K.", "Halving that mesh moves the shifts at 0 and 300 K by 8 and 3 meV, and the slope by 0.02 meV/K.", "In VASP's runs for the vibrations, the gap between the wave vectors of the ground state's edges is 2.14 eV before any shift.", "The remaining notes are on the crystal's structure and ground state.", "The crystal lies 7 meV per atom above another structure of this formula, one from the Materials Project in space group P6_3mc."]}, "run_times": {"this_property": ["Our DFT code, r²SCAN single point, 8 runs (2 atoms): from 4 s (9×9×9 k-mesh) to 5 s (12×12×12 k-mesh) on 4 vCPUs (AMD EPYC), summing to 33 s.", "Our DFT code, r²SCAN DFPT permittivity and Born charges with their ground state (2 atoms, 9×9×9 k-mesh, 9×9×9 k-mesh for the density and further k-points of its own for the field's response): 8 s on 4 vCPUs (Intel Xeon Platinum 8488C).", "The learned potential PET-OMAD, relaxation, and quasi-harmonic phonons in supercells (2-atom unit cell): 39 s on 4 vCPUs (AMD EPYC).", "Our DFT code, r²SCAN single point with band energies, 7 runs (2 atoms, 7×7×7 k-mesh, bands at 47 k-points): 4 s each on 4 vCPUs (AMD EPYC), summing to 28 s.", "The learned potential PET-MAD, relaxation, and quasi-harmonic phonons in supercells (2-atom unit cell): 48 s on 4 vCPUs (AMD EPYC)."]}}